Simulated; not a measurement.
{"material": "amorphous SiO₂/largely crystalline HfO₂ with an oxide layer of Nd", "family": "dipole layers between amorphous silica and largely crystalline hafnia", "design": {"dopant": "Nd", "codopant": null, "share": 50}, "added_cations_1e14_per_cm2": {"Nd": 7.26}, "method": "Learned potentials made this structure. NEP89 quenched the two films, and PET-MAD relaxed them, and then, with every mass set to 25 u, melted the middle of the stack at 5000 K, held it at 3200 K for 4.5 ps, cooled it to 1400 K in 9 ps and then to 100 K, and relaxed it. r²SCAN in our DFT code at 500 eV (PAW, Γ point, dipole correction) then relaxed it for up to 12 steps, towards 0.12 eV/Å. Atoms tagged 0 stayed where the potentials put them, and those tagged 2 moved as one body. The undoped stacks' and crystalline oxides' values were calculated beforehand in our DFT code, with the same PAW files. A threshold shift is the vacuum step of a blank, which is the same stack with a layer of HfO₂, less this stack's. The learned potential is poor for open 4f shells, so it melted La in place of Nd, and only the DFT relaxation tells the two apart. There Nd is trivalent, with its 4f electrons held in the core, so their levels are left out of the gap.", "check_against_measurements": "This method missed its check: for six elements, differences between mean shifts were 0.32 V off, where 0.25 was allowed and predicting no change gives 0.44. That supports a large change's direction, and not its size. The other quantities are unchecked. No measured shift was compared for Nd.", "limits": "There is no silicon channel, gate metal or fixed charge, and the layer was put at the interface by hand. The potentials have no explicit long-range electrostatics. PET-MAD's energies favour large dipoles more than r²SCAN's do, so it probably exaggerates differences between layers. The slab's free faces can set its gap. The melt's height is fixed by an assumed volume for each oxide, which the added thickness mostly repeats.", "note": "This is one small glass. Its step scatters from glass to glass by 0.6 to 1.2 V, depending on the layer, so only the mean of many is a prediction. A state's shares are as our DFT code divides it among the atoms, and another division would give other shares.", "caution": "Some of these results are doubtful; see the notes after them.", "zero_of_the_shifts": "The blank only adds HfO₂ to HfO₂, which should shift nothing, yet its vacuum step lies 0.26 ± 0.05 V from that of the stack with no layer, for an unknown cause. So the zero of these shifts is unsure by about that much, and those from the blank were mostly more negative than the measured ones.", "threshold_shift_of_all_cells_V": {"mean": -0.508, "standard_error": 0.069, "cells": 127, "mean_from_the_stack_with_no_layer": -0.242}, "r2SCAN": {"vacuum_step_hafnia_less_silica_eV": -0.167, "slab_gap_eV": 4.062, "highest_filled_state_shares": {"O": 0.95, "Si": 0.0, "Hf": 0.05, "Nd": 0.0}, "lowest_empty_state_shares": {"O": 0.64, "Si": 0.19, "Hf": 0.01, "Nd": 0.16}, "threshold_shift_V": -1.123, "largest_force_left_eV_per_angstrom": 0.117, "dopants": {"Nd": {"effective_coordination_number": 4.96, "oxygen_bond_angstrom": 2.361, "share_of_its_oxygens_on_Si": 0.63, "share_of_its_oxygens_on_Hf": 0.33}}, "Si_O_Si_bridges": 41, "oxygens_on_one_Si": 14, "O_O_bonds": 0}, "structure_from_the_learned_potentials": {"cell_angstrom": [10.5, 10.5, 29.0], "elements": "O O O Si O Si Si Si Si O O O Si O O Si O O Si O Si O O Si O Si O Si O Si O O O O O Si O O Si O Si O O O O O O Si O O O O O O O Si O Si Si Si Si O Si O O O O O Si O O O O Hf O Hf Hf O O O O O O O O O Hf Hf O O O Hf O Hf O O O O Hf O Hf O O O Hf O Hf Hf O O O O Hf Hf Hf O Hf Hf O Hf O O O Hf Hf Hf O O O Hf O Hf O O O O O O O O Hf O O O Nd O O Nd Nd Nd Nd Nd O Nd O O O O O Nd O O O O", "tags": "10100111100101111100001100001000111111010101001000010001111010110101010022122122122221112121112222212211211121221221111211112212122111212111122211111111111111111111", "positions_angstrom": [[2.701, 5.209, 10.229], [8.64, 5.703, 7.356], [2.196, 9.812, 8.958], [5.654, 4.928, 6.546], [6.681, 10.021, 8.656], [5.979, 0.952, 8.948], [0.413, 7.717, 11.417], [7.005, 6.549, 16.524], [1.577, 4.793, 9.099], [6.353, 4.644, 7.993], [8.553, 8.902, 7.238], [4.196, 6.75, 11.979], [1.719, 0.686, 8.337], [7.98, 0.187, 11.919], [0.353, 6.303, 12.294], [8.512, 0.842, 10.536], [4.723, 1.072, 9.887], [4.536, 4.056, 11.721], [2.967, 1.622, 5.768], [2.766, 3.223, 5.457], [8.082, 9.222, 8.735], [2.188, 3.916, 7.826], [7.568, 7.767, 9.407], [3.496, 5.281, 11.675], [8.873, 7.211, 5.209], [7.969, 4.474, 8.203], [9.904, 9.843, 5.197], [2.728, 4.519, 6.41], [0.468, 3.929, 9.898], [0.227, 0.651, 5.738], [0.451, 7.987, 6.578], [4.494, 1.259, 5.274], [2.568, 5.051, 13.036], [7.282, 1.699, 9.811], [8.211, 4.97, 9.735], [2.685, 8.319, 9.239], [1.436, 1.562, 9.671], [7.877, 3.559, 13.431], [8.563, 2.838, 5.815], [5.812, 9.048, 11.887], [8.208, 5.837, 5.785], [5.757, 1.294, 12.513], [2.876, 1.287, 7.362], [6.887, 10.062, 14.144], [8.455, 3.114, 7.429], [5.592, 3.574, 5.681], [7.58, 6.142, 11.785], [9.53, 8.482, 6.024], [0.432, 0.506, 7.354], [6.58, 5.996, 5.738], [1.726, 0.815, 5.076], [1.669, 7.74, 10.37], [4.114, 5.325, 6.672], [0.811, 6.047, 8.365], [7.326, 1.817, 5.4], [8.224, 6.608, 10.375], [1.418, 2.529, 12.077], [0.615, 2.526, 10.711], [4.338, 8.362, 11.596], [1.43, 6.865, 7.113], [6.494, 10.349, 12.611], [1.761, 5.754, 5.962], [1.195, 5.798, 13.578], [0.241, 4.707, 14.3], [8.563, 4.352, 5.129], [6.525, 6.224, 18.07], [5.712, 1.647, 7.513], [4.128, 8.361, 9.967], [5.797, 2.002, 5.942], [9.093, 10.165, 9.588], [2.737, 7.598, 7.743], [9.898, 2.016, 5.434], [8.208, 3.031, 22.111], [9.682, 10.03, 23.495], [4.177, 10.295, 18.113], [9.684, 3.03, 23.496], [1.845, 8.28, 22.392], [6.81, 8.191, 20.208], [0.478, 4.778, 23.863], [2.958, 6.53, 22.108], [8.105, 5.35, 16.332], [5.679, 6.532, 21.914], [8.537, 1.282, 23.924], [3.286, 4.78, 23.922], [8.206, 6.534, 22.112], [3.965, 6.456, 18.038], [5.42, 3.044, 19.802], [2.772, 8.292, 18.363], [0.477, 8.281, 23.866], [9.576, 4.724, 19.985], [5.678, 10.031, 21.914], [5.381, 10.063, 19.844], [1.485, 6.608, 18.231], [0.185, 6.555, 19.782], [0.431, 3.03, 21.908], [5.726, 1.28, 23.871], [2.96, 3.031, 22.107], [8.537, 8.283, 23.924], [4.432, 3.029, 23.498], [2.934, 1.103, 14.22], [7.095, 1.282, 22.399], [3.285, 1.281, 23.921], [9.27, 10.049, 18.249], [1.609, 10.094, 18.274], [7.097, 4.781, 22.398], [7.486, 8.108, 16.65], [5.346, 6.482, 19.752], [0.208, 10.062, 19.781], [0.429, 10.029, 21.909], [6.832, 4.848, 20.229], [0.429, 6.531, 21.909], [8.538, 4.783, 23.923], [8.177, 8.408, 18.678], [7.093, 8.282, 22.401], [1.847, 4.779, 22.392], [1.573, 1.289, 20.289], [2.793, 4.693, 18.406], [2.862, 1.288, 18.726], [9.557, 1.313, 19.978], [4.429, 10.03, 23.499], [1.607, 8.299, 20.207], [9.279, 3.02, 18.097], [1.58, 4.732, 20.137], [8.135, 4.698, 18.541], [1.846, 1.281, 22.392], [9.682, 6.531, 23.495], [9.613, 8.35, 20.126], [5.726, 4.78, 23.868], [1.507, 2.846, 18.161], [4.43, 6.529, 23.498], [5.681, 3.03, 21.914], [8.056, 1.341, 18.479], [9.097, 6.597, 18.437], [6.737, 10.002, 18.365], [3.284, 8.28, 23.92], [4.287, 8.286, 19.79], [0.477, 1.281, 23.863], [6.818, 1.27, 20.212], [3.183, 8.542, 16.3], [6.789, 3.067, 18.35], [0.176, 3.009, 19.724], [2.957, 10.031, 22.108], [8.206, 10.032, 22.111], [5.725, 8.28, 23.873], [1.672, 9.575, 14.334], [0.162, 0.992, 14.886], [9.657, 7.332, 10.471], [3.465, 1.25, 11.867], [8.512, 5.594, 13.986], [8.515, 1.422, 14.532], [5.812, 9.941, 16.266], [3.682, 6.42, 15.552], [4.268, 1.279, 20.198], [1.645, 2.783, 15.034], [7.473, 1.089, 16.445], [9.583, 1.975, 10.918], [4.27, 4.792, 19.952], [3.317, 9.306, 12.423], [6.043, 6.477, 15.236], [6.715, 3.577, 11.521], [4.01, 2.942, 18.275], [2.729, 4.541, 16.325], [1.634, 7.057, 14.46], [0.365, 8.947, 12.42]]}, "structure_after_r2SCAN": {"cell_angstrom": [10.5, 10.5, 29.0], "elements": "O O O Si O Si Si Si Si O O O Si O O Si O O Si O Si O O Si O Si O Si O Si O O O O O Si O O Si O Si O O O O O O Si O O O O O O O Si O Si Si Si Si O Si O O O O O Si O O O O Hf O Hf Hf O O O O O O O O O Hf Hf O O O Hf O Hf O O O O Hf O Hf O O O Hf O Hf Hf O O O O Hf Hf Hf O Hf Hf O Hf O O O Hf Hf Hf O O O Hf O Hf O O O O O O O O Hf O O O Nd O O Nd Nd Nd Nd Nd O Nd O O O O O Nd O O O O", "tags": "10100111100101111100001100001000111111010101001000010001111010110101010022122122122221112121112222212211211121221221111211112212122111212111122211111111111111111111", "positions_angstrom": [[2.932, 5.321, 10.048], [8.64, 5.703, 7.356], [2.101, 9.79, 8.964], [5.654, 4.928, 6.546], [6.681, 10.021, 8.656], [5.985, 0.958, 8.941], [0.531, 7.75, 11.482], [7.523, 6.507, 16.083], [1.679, 4.854, 9.095], [6.353, 4.644, 7.993], [8.553, 8.902, 7.238], [4.421, 6.877, 11.824], [1.719, 0.686, 8.337], [8.149, 0.25, 11.712], [0.491, 6.336, 12.38], [8.626, 0.93, 10.333], [4.743, 1.062, 9.884], [4.805, 4.177, 11.512], [2.967, 1.622, 5.768], [2.766, 3.223, 5.457], [8.082, 9.222, 8.735], [2.188, 3.916, 7.826], [7.665, 7.761, 9.436], [3.762, 5.393, 11.473], [8.873, 7.211, 5.209], [7.969, 4.474, 8.203], [9.904, 9.843, 5.197], [2.728, 4.519, 6.41], [0.646, 4.047, 10.03], [0.227, 0.651, 5.738], [0.451, 7.987, 6.578], [4.494, 1.259, 5.274], [2.832, 5.119, 12.796], [7.33, 1.758, 9.699], [8.286, 4.949, 9.717], [2.697, 8.335, 9.22], [1.507, 1.637, 9.609], [8.321, 3.306, 13.165], [8.563, 2.838, 5.815], [5.986, 9.142, 11.605], [8.208, 5.837, 5.785], [5.942, 1.36, 12.356], [2.876, 1.287, 7.362], [7.143, 9.995, 13.83], [8.455, 3.114, 7.429], [5.592, 3.574, 5.681], [7.714, 6.06, 11.778], [9.53, 8.482, 6.024], [0.432, 0.506, 7.354], [6.58, 5.996, 5.738], [1.726, 0.815, 5.076], [1.772, 7.717, 10.41], [4.114, 5.325, 6.672], [0.811, 6.047, 8.365], [7.326, 1.817, 5.4], [8.333, 6.6, 10.395], [1.508, 2.456, 12.066], [0.737, 2.568, 10.693], [4.497, 8.485, 11.41], [1.43, 6.865, 7.113], [6.658, 10.407, 12.375], [1.761, 5.754, 5.962], [1.539, 5.815, 13.529], [0.675, 4.67, 14.265], [8.563, 4.352, 5.129], [7.114, 6.194, 17.634], [5.712, 1.647, 7.513], [4.19, 8.441, 9.808], [5.797, 2.002, 5.942], [9.164, 10.218, 9.424], [2.737, 7.598, 7.743], [9.898, 2.016, 5.434], [8.815, 3.011, 21.594], [10.289, 10.01, 22.979], [4.779, 10.287, 17.658], [10.291, 3.01, 22.979], [2.452, 8.26, 21.876], [7.422, 8.148, 19.721], [1.085, 4.758, 23.346], [3.565, 6.51, 21.591], [8.645, 5.323, 15.927], [6.286, 6.512, 21.397], [9.144, 1.261, 23.407], [3.892, 4.76, 23.405], [8.813, 6.513, 21.595], [4.58, 6.457, 17.5], [6.027, 3.044, 19.3], [3.392, 8.273, 17.886], [1.084, 8.26, 23.349], [10.177, 4.697, 19.492], [6.284, 10.01, 21.398], [5.988, 10.066, 19.371], [2.101, 6.615, 17.736], [0.783, 6.534, 19.27], [1.038, 3.009, 21.391], [6.333, 1.26, 23.354], [3.567, 3.01, 21.59], [9.144, 8.262, 23.408], [5.038, 3.009, 22.981], [3.242, 1.165, 14.173], [7.702, 1.261, 21.883], [3.891, 1.261, 23.404], [9.885, 10.001, 17.72], [2.217, 10.065, 17.723], [7.703, 4.761, 21.881], [7.997, 8.062, 16.173], [5.949, 6.478, 19.286], [0.812, 10.04, 19.247], [1.036, 10.009, 21.392], [7.433, 4.819, 19.736], [1.036, 6.51, 21.392], [9.145, 4.763, 23.406], [8.786, 8.379, 18.193], [7.7, 8.261, 21.884], [2.454, 4.758, 21.876], [2.173, 1.277, 19.757], [3.422, 4.723, 17.905], [3.486, 1.274, 18.228], [10.159, 1.286, 19.446], [5.036, 10.01, 22.982], [2.219, 8.302, 19.688], [9.893, 3.011, 17.574], [2.178, 4.687, 19.593], [8.736, 4.676, 18.058], [2.453, 1.26, 21.875], [10.289, 6.51, 22.978], [10.222, 8.331, 19.628], [6.333, 4.759, 23.351], [2.078, 2.772, 17.575], [5.036, 6.509, 22.981], [6.288, 3.009, 21.397], [8.641, 1.314, 17.95], [9.721, 6.578, 17.933], [7.362, 9.958, 17.933], [3.891, 8.26, 23.403], [4.897, 8.275, 19.291], [1.084, 1.261, 23.346], [7.415, 1.265, 19.698], [3.901, 8.575, 15.817], [7.396, 3.058, 17.851], [0.769, 2.981, 19.205], [3.564, 10.01, 21.591], [8.813, 10.011, 21.594], [6.332, 8.26, 23.356], [2.058, 9.607, 14.286], [0.524, 0.848, 14.766], [9.75, 7.35, 10.558], [3.618, 1.364, 11.913], [8.967, 5.343, 13.679], [8.963, 1.161, 14.06], [6.309, 9.822, 15.921], [4.231, 6.417, 15.08], [4.867, 1.279, 19.71], [1.873, 2.747, 15.128], [7.978, 1.038, 16.006], [9.673, 2.069, 10.725], [4.872, 4.798, 19.455], [3.524, 9.456, 12.268], [6.55, 6.339, 14.821], [6.917, 3.524, 11.449], [4.596, 2.945, 17.794], [3.275, 4.563, 15.869], [2.077, 7.092, 14.319], [0.537, 8.994, 12.462]]}, "notes_on_the_results": {"known_limit": "Where our DFT code holds a lanthanide's 4f shell in the core, it uses pslibrary's PAW files with an added f projector. That projector was set by agreement with VASP, so a repeat in VASP isn't wholly independent. "}, "run_times": ["melt and quench of 2 cells with the learned potential PET-MAD, 64 runs (164 atoms): 2,869 to 5,592 s each on 4 vCPUs (AMD EPYC, Intel Xeon).", "r²SCAN relaxation in our DFT code, 127 runs (164 atoms): 146 to 1,504 s each on 16 vCPUs (AMD EPYC, Intel Xeon).", "HSE06 single point in our DFT code, 4 runs (164 atoms): 504 to 680 s each on 16 vCPUs (AMD EPYC, Intel Xeon)."]}